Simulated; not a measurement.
{"property": "hyperfine couplings of a paramagnetic defect, as ESR and ENDOR would see them", "host": "silicon", "formula": "Si", "defect": "Au on a site of Si next to an interstitial C", "symbol": "Au_Si–C_i", "charge": -2, "spin_S": "1/2", "method": "Every coupling is calculated by DFT, and not measured, in the plane-wave PAW program VASP 6.6.1 (a patched build), with the tensors as in Szász, Hornos, Marsman and Gali (Phys. Rev. B 88, 075202). Each is under its method's name: the screened hybrid HSE06; DD-PBE0, an unscreened hybrid with a share of 1/ε∞ = 0.089 of exact exchange (with ε∞ from HSE06 in our DFT code); the meta-GGA r²SCAN; or the GGA PBEsol. With less exact exchange a trapped carrier tends to spread further. The cell has 216 sites, on r²SCAN's lattice from our DFT code, with the Γ point alone, a cutoff of 400 eV and the PAW files Au, C and Si_GW. The starting structure and the spin came from an earlier search over sites, shapes and spins, in r²SCAN and HSE06 in our DFT code. HSE06 relaxed it at that spin, aiming at forces under 0.05 eV/Å. Each method was then made self-consistent at that one structure and spin, from HSE06's orbitals. To show the one k-point's error, which is probably smaller in the hybrids, PBEsol was also run on a 2×2×2 Monkhorst–Pack mesh. The contact term includes VASP's perturbative term for the core's polarisation at Au and C, which VASP finds with a GGA's potential in every method. It leaves out the frozen core's polarisation at Si. No quadrupole coupling is given for Au, as the field gradient there depends too much on the PAW file or on spin–orbit coupling. The calculation is scalar-relativistic, with no spin–orbit coupling, and so has no g shift and no orbital term. It has no vibrations either. Nuclear spins, moments and abundances are from EasySpin's table, after Stone (IAEA INDC(NDS)-0658 and 0650).", "lab_check": "For nuclei other than transition-metal guests' own, the method passed its check against 73 measured couplings of 45 centres: HSE06's median error in a coupling's size was 7%, with 65 within 30%. DD-PBE0's was 7%, r²SCAN's 10% and PBEsol's 19%. HSE06's median error in 16 measured quadrupole couplings' sizes was 8%, and 58 of 71 centres had the point group of their source's model. Signs weren't checked, and many of the measured values were read from abstracts or from others' tables. Another 8 measured centres have no finished calculation.", "known_error": "In tests in HSE06 on a few centres, the largest coupling of the atom with the most spin changed by up to 7% in a cell twice as large (5 centres, in SiC, AlN, Si₃N₄ and HfO₂), by up to 3% with a higher cutoff and finer grids (9 centres), and by under 1% when relaxed further (10). In the first two of those tests, weaker couplings changed by up to 11% and 6%. All of those were at the Γ point. For five more centres in smaller cells of InGaZnO₄, In₂O₃ and ZnO, three of them at a mean-value point, the higher cutoff and finer grids changed none by over 4%. In narrower gaps the spin reaches further, and the errors are larger: for Se⁺ in Si, in PBEsol, 512 sites on a mesh changed the nearest Si's coupling by about 20%, and a weaker one by over a factor of two. Each PAW file was tested on a few small radicals or free ions, against all-electron X2C in PySCF in the same functional, with the coupling's operator by our own code. Each isotope below has VASP's error in a for the worst test with s-like spin, and for the worst with pure p or d spin, whose a comes from polarisation alone, where there was such a test. Those errors are percentages of the all-electron HSE06 value, and a positive one lies on the side away from zero. With p or d spin, much of r²SCAN's and PBEsol's difference from HSE06 in a is this error in the core's treatment, so b and the atoms' spins compare the functionals more fairly. The field gradients weren't tested in that way. Quadrupole couplings of B, Zn, Ga, Ge and In may be somewhat off. Searching 61 defects again, with three times the random moves, found a lower state at 7 of their 183 stable charges (4%).", "definitions": "Couplings are for H = S·A·I, with the state's whole spin S, and include the sign of the isotope's magnetic moment. The isotropic part a is the contact term. The axial part b is half of the dipolar principal value of largest size, so an axial tensor has a + 2b along its axis and a − b across it. At g = 2, 28.0 MHz splits a line by 1 mT. Vzz is the electric field gradient's principal value of largest size, and η is |Vxx − Vyy|/|Vzz|. In the methods other than HSE06, b and Vzz are from the principal values whose axes lie nearest to HSE06's. An atom's spin is the net spin, in electrons, of all the space that is nearer to it than to any other atom, so a vacancy's is shared among its neighbours. The parts by angular momentum are those within its PAW sphere, which misses much of a diffuse orbital and can take in some of a neighbour's. Places are in Å from the defect's middle. They and the axes are in the Cartesian frame of the primitive cell below. A small v is a vacancy.", "notes": ["In DD-PBE0, r²SCAN and PBEsol most of the spin has spread or moved to other atoms than HSE06's, as when the level falls in a band, so the values there aren't of the same state."], "structure_in_HSE06": {"in_words": "One C lies between the sites, with 3 Si at 1.81 to 1.86 Å. One Au lies 0.59 Å from a 4-fold site of Si, with 5 Si at 2.42 to 2.52 Å. Those two atoms are 3.48 Å apart. Of the host's other atoms, these have drawn apart: Si–Si from 2.36 to 3.34 Å.", "atoms_as_element_x_y_z_spin": ["C -1.18 1.17 -0.54 0.51", "Au 1.18 -1.17 0.54 0.01", "Si -2.41 2.40 -1.02 0.01", "Si -0.56 0.58 1.07 0.01", "Si 0.02 -0.05 -1.27 0.01", "Si 2.92 -0.21 1.92 0.01", "Si 0.21 -2.93 1.91 0.01", "Si 2.71 -2.71 -0.69 0.00", "Si -1.12 3.89 -2.27 0.03", "Si -3.90 1.11 -2.28 0.03", "Si -2.46 -0.37 2.08 0.05"]}, "spin_on_all_atoms_by_element": {"HSE06": {"Au": 0.01, "C": 0.51, "Si": 0.48}, "DD-PBE0": {"Au": 0.1, "C": 0.14, "Si": 0.76}, "r²SCAN": {"Au": 0.1, "C": 0.16, "Si": 0.74}, "PBEsol": {"Au": 0.11, "C": 0.04, "Si": 0.86}, "PBEsol on the mesh": {"Au": 0.04, "C": 0.26, "Si": 0.69}}, "isotopes": {"¹³C": {"I": "1/2", "γ/2π_MHz/T": 10.708, "natural_abundance_percent": 1.07, "tests_on_radicals": {"with s-like spin": {"all_electron_a_in_HSE06_MHz": 288, "VASP's_error_percent": {"HSE06": 1, "r²SCAN": 9, "PBEsol": 5}}, "with pure p spin": {"all_electron_a_in_HSE06_MHz": 83.2, "VASP's_error_percent": {"HSE06": 5, "r²SCAN": 40, "PBEsol": 19}}, "VASP's_error_in_b_in_HSE06_percent": 3}}, "¹⁹⁷Au": {"I": "3/2", "γ/2π_MHz/T": 0.741, "Q_barn": 0.547, "natural_abundance_percent": 100.0, "tests_on_radicals": {"with pure d spin": {"all_electron_a_in_HSE06_MHz": -179, "VASP's_error_percent": {"HSE06": -9, "PBEsol": 14}}, "with s-like spin": {"all_electron_a_in_HSE06_MHz": 2786, "VASP's_error_percent": {"HSE06": 5, "r²SCAN": 8, "PBEsol": 12}}, "VASP's_error_in_b_in_HSE06_percent": 25}}, "²⁹Si": {"I": "1/2", "γ/2π_MHz/T": -8.465, "natural_abundance_percent": 4.6832, "tests_on_radicals": {"with s-like spin": {"all_electron_a_in_HSE06_MHz": -416, "VASP's_error_percent": {"HSE06": 1, "r²SCAN": -5, "PBEsol": 2}}, "with pure p spin": {"all_electron_a_in_HSE06_MHz": -145, "VASP's_error_percent": {"HSE06": 3, "r²SCAN": -15, "PBEsol": 8}}, "VASP's_error_in_b_in_HSE06_percent": -1}}}, "about_the_shells": "No symmetry was imposed on the runs. The approximate point group has those of the crystal's operations that keep the nearby atoms within 0.07 Å (0.2 Å in a flexible network, if its bonds match), and the main spins and their couplings within 15%, in HSE06 or on a mesh if one was run. Spins and tensors are averaged over it, since the supercell and its k-point often have less symmetry than the defect. Where they split like nuclei by more than that, the group found is too low. A shell is the nuclei of one element that lie about as far from the defect's middle and whose principal values match within about 5% of the largest, by symmetry or by chance. Its values are their mean, and its place, neighbours and axis are those of one of them. Only the defect's own atoms, those with the most spin and the most strongly coupled are given, and none that lies nearly as close to the defect's image in the next cell. The values are for one frozen structure, whose spin can be gathered on fewer atoms than ESR finds. A real centre that hops or tunnels between like distortions shows their average, and one on another of the host's sites may differ.", "approximate_point_group": "Cs", "shells": [{"nucleus": "¹³C", "count": 1, "role": "the defect's own and the one with the most spin in HSE06", "place_Å": "-1.18 1.17 -0.54", "neighbours": "3 Si at 1.81 to 1.86 Å", "spin_on_each_atom": {"HSE06": 0.514, "DD-PBE0": 0.138, "r²SCAN": 0.157, "PBEsol": 0.036, "PBEsol on the mesh": 0.263}, "spin_in_its_sphere_in_HSE06": {"s": 0.016, "p": 0.256}, "isotropic_a_MHz": {"HSE06": 52.2, "DD-PBE0": 11.8, "r²SCAN": 25.1, "PBEsol": 2.27, "PBEsol on the mesh": 21.1}, "core's_part_of_a_in_HSE06_MHz": -53.1, "axial_b_MHz": {"HSE06": 44.7, "DD-PBE0": 12.3, "r²SCAN": 14.1, "PBEsol": 3.08, "PBEsol on the mesh": 22.7}, "principal_values_in_HSE06_MHz": [141, 8.17, 6.83], "axis_of_b_in_HSE06": "0.71 0.71 0.00"}, {"nucleus": "¹⁹⁷Au", "count": 1, "role": "the defect's own", "place_Å": "1.18 -1.17 0.54", "from_the_nearest_atom_with_the_most_spin_Å": 3.48, "neighbours": "5 Si at 2.42 to 2.52 Å", "spin_on_each_atom": {"HSE06": 0.007, "DD-PBE0": 0.101, "r²SCAN": 0.102, "PBEsol": 0.108, "PBEsol on the mesh": 0.045}, "spin_in_its_sphere_in_HSE06": {"p": 0.003, "d": 0.004}, "isotropic_a_MHz": {"HSE06": -3.26, "DD-PBE0": -12.3, "r²SCAN": -15.3, "PBEsol": -6.9, "PBEsol on the mesh": -5.13}, "core's_part_of_a_in_HSE06_MHz": -0.74, "axial_b_MHz": {"HSE06": 0.78, "DD-PBE0": 9.82, "r²SCAN": 10.2, "PBEsol": 10.6, "PBEsol on the mesh": 3.94}, "principal_values_in_HSE06_MHz": [-4.76, -3.31, -1.7]}, {"nucleus": "²⁹Si", "count": 2, "place_Å": "-2.46 -0.37 2.08", "from_the_nearest_atom_with_the_most_spin_Å": 3.29, "neighbours": "4 Si at 2.33 to 2.37 Å", "spin_on_each_atom": {"HSE06": 0.048, "DD-PBE0": 0.026, "r²SCAN": 0.027, "PBEsol": 0.014, "PBEsol on the mesh": 0.039}, "spin_in_its_sphere_in_HSE06": {"s": 0.008, "p": 0.018}, "isotropic_a_MHz": {"HSE06": -70.3, "DD-PBE0": -49.0, "r²SCAN": -50.7, "PBEsol": -32.9, "PBEsol on the mesh": -61.0}, "axial_b_MHz": {"HSE06": -6.06, "DD-PBE0": -2.73, "r²SCAN": -2.87, "PBEsol": -1.06, "PBEsol on the mesh": -4.57}, "principal_values_in_HSE06_MHz": [-82.4, -64.5, -63.9], "axis_of_b_in_HSE06": "-0.58 -0.51 0.63"}, {"nucleus": "²⁹Si", "count": 2, "place_Å": "-1.23 -1.65 -2.36", "from_the_nearest_atom_with_the_most_spin_Å": 3.35, "neighbours": "4 Si at 2.30 to 2.36 Å", "spin_on_each_atom": {"HSE06": 0.042, "DD-PBE0": 0.037, "r²SCAN": 0.039, "PBEsol": 0.028, "PBEsol on the mesh": 0.042}, "spin_in_its_sphere_in_HSE06": {"s": 0.005, "p": 0.018}, "isotropic_a_MHz": {"HSE06": -47.3, "DD-PBE0": -39.5, "r²SCAN": -44.7, "PBEsol": -28.9, "PBEsol on the mesh": -43.7}, "axial_b_MHz": {"HSE06": -5.98, "DD-PBE0": -5.51, "r²SCAN": -5.73, "PBEsol": -3.88, "PBEsol on the mesh": -5.78}, "principal_values_in_HSE06_MHz": [-59.2, -41.7, -40.9], "axis_of_b_in_HSE06": "0.61 0.57 0.55"}, {"nucleus": "²⁹Si", "count": 2, "place_Å": "-1.12 3.89 -2.27", "from_the_nearest_atom_with_the_most_spin_Å": 3.23, "neighbours": "4 Si at 2.34 to 2.36 Å", "spin_on_each_atom": {"HSE06": 0.027, "DD-PBE0": 0.007, "r²SCAN": 0.008, "PBEsol": 0.003, "PBEsol on the mesh": 0.018}, "spin_in_its_sphere_in_HSE06": {"s": 0.004, "p": 0.009, "d": 0.001}, "isotropic_a_MHz": {"HSE06": -30.4, "DD-PBE0": -5.25, "r²SCAN": -6.23, "PBEsol": 0.21, "PBEsol on the mesh": -13.4}, "axial_b_MHz": {"HSE06": -3.4, "DD-PBE0": -0.97, "r²SCAN": -1.1, "PBEsol": -0.3, "PBEsol on the mesh": -2.03}, "principal_values_in_HSE06_MHz": [-37.2, -27.4, -26.5], "axis_of_b_in_HSE06": "0.62 0.52 -0.59"}, {"nucleus": "²⁹Si", "count": 1, "place_Å": "0.02 -0.05 -1.27", "from_the_nearest_atom_with_the_most_spin_Å": 1.86, "neighbours": "1 C at 1.86 Å, 3 Si at 2.30 to 2.49 Å and 1 Au at 2.42 Å", "spin_on_each_atom": {"HSE06": 0.011, "DD-PBE0": 0.016, "r²SCAN": 0.008, "PBEsol": 0.018, "PBEsol on the mesh": 0.022}, "spin_in_its_sphere_in_HSE06": {"s": -0.004, "p": -0.01, "d": 0.013}, "isotropic_a_MHz": {"HSE06": 33.0, "DD-PBE0": 21.7, "r²SCAN": 25.9, "PBEsol": 10.6, "PBEsol on the mesh": 15.9}, "axial_b_MHz": {"HSE06": -0.73, "DD-PBE0": 0.18, "r²SCAN": -0.07, "PBEsol": 0.41, "PBEsol on the mesh": 0.07}, "principal_values_in_HSE06_MHz": [33.9, 33.7, 31.6], "axis_of_b_in_HSE06": "-0.13 0.13 0.98"}, {"nucleus": "²⁹Si", "count": 1, "place_Å": "-0.56 0.58 1.07", "from_the_nearest_atom_with_the_most_spin_Å": 1.82, "neighbours": "1 C at 1.82 Å, 3 Si at 2.34 to 2.49 Å and 1 Au at 2.52 Å", "spin_on_each_atom": {"HSE06": 0.008, "DD-PBE0": 0.011, "r²SCAN": 0.007, "PBEsol": 0.011, "PBEsol on the mesh": 0.016}, "spin_in_its_sphere_in_HSE06": {"s": -0.003, "p": -0.011, "d": 0.012}, "isotropic_a_MHz": {"HSE06": 29.5, "DD-PBE0": 12.7, "r²SCAN": 14.7, "PBEsol": 5.49, "PBEsol on the mesh": 12.2}, "axial_b_MHz": {"HSE06": -0.82, "DD-PBE0": -0.33, "r²SCAN": -0.45, "PBEsol": -0.07, "PBEsol on the mesh": -0.28}, "principal_values_in_HSE06_MHz": [30.9, 29.8, 27.9], "axis_of_b_in_HSE06": "-0.47 0.47 0.75"}, {"nucleus": "²⁹Si", "count": 1, "place_Å": "-2.41 2.40 -1.02", "from_the_nearest_atom_with_the_most_spin_Å": 1.81, "neighbours": "1 C at 1.81 Å and 3 Si at 2.34 to 2.42 Å", "spin_on_each_atom": {"HSE06": 0.008, "DD-PBE0": 0.004, "r²SCAN": 0.001, "PBEsol": 0.002, "PBEsol on the mesh": 0.012}, "spin_in_its_sphere_in_HSE06": {"s": -0.003, "p": -0.011, "d": 0.011}, "isotropic_a_MHz": {"HSE06": 29.5, "DD-PBE0": 7.64, "r²SCAN": 9.66, "PBEsol": 2.15, "PBEsol on the mesh": 11.5}, "axial_b_MHz": {"HSE06": -0.65, "DD-PBE0": -0.08, "r²SCAN": -0.2, "PBEsol": 0.04, "PBEsol on the mesh": 0.01}, "principal_values_in_HSE06_MHz": [30.1, 30.1, 28.2], "axis_of_b_in_HSE06": "-0.48 0.48 0.73"}], "agreement_between_methods": {"about": "Each is against HSE06. The overlap is 1 − Σ|s − s′|/Σ(|s| + |s′|) over all atoms, and is 1 where their spins are the same. The counts and the mean are over the shells above that have a principal value of 5 MHz or more in HSE06, and the mean is of the changes' sizes, in the principal value whose axis lies nearest to that of HSE06's largest.", "DD-PBE0": {"overlap_of_the_atoms'_spins": 0.48, "shells_with_the_same_sign_of_a": "7 of 7", "same_strongest_shell": false, "mean_change_in_the_largest_principal_value_percent": 52}, "r²SCAN": {"overlap_of_the_atoms'_spins": 0.49, "shells_with_the_same_sign_of_a": "7 of 7", "same_strongest_shell": false, "mean_change_in_the_largest_principal_value_percent": 44}, "PBEsol": {"overlap_of_the_atoms'_spins": 0.33, "shells_with_the_same_sign_of_a": "6 of 7", "same_strongest_shell": false, "mean_change_in_the_largest_principal_value_percent": 75}}, "host_crystal": {"space_group": "Fd-3m", "primitive_cell_Å": ["0.0000 2.7221 -2.7221", "-2.7221 -2.7221 0.0000", "0.0000 2.7221 2.7221"], "supercell_matrix": [[-3, -6, -3], [-3, 0, 3], [-3, 0, -3]], "nearest_image_Å": 16.3}, "run_times": ["a rough start in PBEsol or PBEsol+U, an HSE06 relaxation, and the couplings in HSE06 and then in the three other methods, and in PBEsol on a mesh, in VASP (217 atoms): 8,750 s on 32 vCPUs (AMD EPYC)."]}